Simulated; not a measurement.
{"material": "amorphous SiO₂/largely crystalline HfO₂ with an oxide layer of 75% Sn and 25% Tm", "family": "dipole layers between amorphous silica and largely crystalline hafnia", "design": {"dopant": "Sn", "codopant": "Tm", "share": 25}, "added_cations_1e14_per_cm2": {"Sn": 5.44, "Tm": 1.81}, "method": "Learned potentials made this structure. NEP89 quenched the two films, and PET-MAD relaxed them, and then, with every mass set to 25 u, melted the middle of the stack at 5000 K, held it at 3200 K for 4.5 ps, cooled it to 1400 K in 9 ps and then to 100 K, and relaxed it. r²SCAN in our DFT code at 500 eV (PAW, Γ point, dipole correction) then relaxed it for up to 12 steps, towards 0.12 eV/Å. Atoms tagged 0 stayed where the potentials put them, and those tagged 2 moved as one body. The undoped stacks' and crystalline oxides' values were calculated beforehand in our DFT code, with the same PAW files. A threshold shift is the vacuum step of a blank, which is the same stack with a layer of HfO₂, less this stack's. The learned potential is poor for open 4f shells, so it melted Lu in place of Tm, and only the DFT relaxation tells the two apart. There Tm is trivalent, with its 4f electrons held in the core, so their levels are left out of the gap.", "check_against_measurements": "This method missed its check: for six elements, differences between mean shifts were 0.32 V off, where 0.25 was allowed and predicting no change gives 0.44. That supports a large change's direction, and not its size. The other quantities are unchecked. No measured shift was compared for Sn. No measured shift was compared for Tm.", "limits": "There is no silicon channel, gate metal or fixed charge, and the layer was put at the interface by hand. The potentials have no explicit long-range electrostatics. PET-MAD's energies favour large dipoles more than r²SCAN's do, so it probably exaggerates differences between layers. The slab's free faces can set its gap. The melt's height is fixed by an assumed volume for each oxide, which the added thickness mostly repeats.", "note": "This is one small glass. Its step scatters from glass to glass by 0.6 to 1.2 V, depending on the layer, so only the mean of many is a prediction. A state's shares are as our DFT code divides it among the atoms, and another division would give other shares.", "caution": "Some of these results are doubtful; see the notes after them.", "zero_of_the_shifts": "The blank only adds HfO₂ to HfO₂, which should shift nothing, yet its vacuum step lies 0.26 ± 0.05 V from that of the stack with no layer, for an unknown cause. So the zero of these shifts is unsure by about that much, and those from the blank were mostly more negative than the measured ones. This layer's mean shift is negative from the blank and positive from the stack with no layer, so the calculation doesn't show which way it moves a threshold.", "threshold_shift_of_all_cells_V": {"mean": -0.07, "standard_error": 0.075, "cells": 117, "mean_from_the_stack_with_no_layer": 0.19}, "r2SCAN": {"vacuum_step_hafnia_less_silica_eV": -0.596, "slab_gap_eV": 2.686, "highest_filled_state_shares": {"O": 0.95, "Si": 0.0, "Hf": 0.05, "Sn": 0.0, "Tm": 0.0}, "lowest_empty_state_shares": {"O": 0.6, "Si": 0.04, "Hf": 0.03, "Sn": 0.31, "Tm": 0.02}, "threshold_shift_V": -0.372, "largest_force_left_eV_per_angstrom": 0.074, "dopants": {"Sn": {"effective_coordination_number": 4.93, "oxygen_bond_angstrom": 2.02, "share_of_its_oxygens_on_Si": 0.4, "share_of_its_oxygens_on_Hf": 0.48}, "Tm": {"effective_coordination_number": 5.11, "oxygen_bond_angstrom": 2.212, "share_of_its_oxygens_on_Si": 0.5, "share_of_its_oxygens_on_Hf": 0.3}}, "Si_O_Si_bridges": 43, "oxygens_on_one_Si": 11, "O_O_bonds": 0}, "structure_from_the_learned_potentials": {"cell_angstrom": [10.5, 10.5, 29.0], "elements": "O O O Si O O Si O O Si Si Si O O Si Si O Si O Si O Si Si Si O O Si O Si O O O Si Si O O Si O O Si O O Si O O O O O O O O O O Si O Si Si O O Si O O O O O O O O Si O O O O Hf Hf O O O O O O O O Hf Hf O O Hf O O O Hf O O O O Hf Hf O O O O Hf O Hf O O O Hf O Hf Hf O O O O O Hf Hf Hf O O O Hf Hf O O Hf O Hf O O O Hf O Hf O O O O Hf O Hf O O O O O O Sn O Sn Sn Sn Tm O O Tm O O O Sn O O Sn O O", "tags": "01101111001111000100001000001101110101111011110100001100111001111000101021211221222121121211111111222211122221221211122112212211122222112112221111111111111111111111111", "positions_angstrom": [[9.99, 1.163, 5.275], [7.16, 1.371, 11.068], [4.852, 3.294, 15.04], [6.334, 0.602, 7.065], [9.909, 7.998, 9.215], [9.516, 6.971, 11.454], [3.068, 0.627, 15.884], [1.302, 0.12, 11.742], [8.33, 4.993, 7.767], [7.31, 4.896, 9.031], [10.359, 1.183, 9.052], [4.755, 8.846, 9.868], [8.05, 8.977, 10.703], [0.218, 2.086, 10.394], [10.016, 8.405, 7.655], [2.273, 7.023, 6.885], [2.165, 5.665, 5.987], [8.646, 7.545, 10.144], [5.89, 4.426, 8.351], [10.462, 2.546, 6.064], [2.137, 4.033, 8.056], [7.879, 7.685, 5.841], [4.221, 4.344, 11.64], [8.198, 4.75, 6.15], [9.816, 9.944, 7.154], [5.176, 10.099, 6.513], [4.969, 8.501, 6.735], [7.59, 0.715, 6.046], [6.952, 2.994, 11.146], [7.549, 6.399, 9.73], [8.616, 7.689, 7.279], [3.52, 3.339, 12.727], [0.265, 1.405, 11.902], [0.669, 6.641, 11.291], [2.608, 6.528, 8.41], [7.83, 3.773, 10.05], [9.007, 10.452, 5.829], [9.37, 0.728, 12.562], [3.261, 4.763, 10.413], [7.395, 10.489, 9.996], [3.254, 9.495, 10.03], [3.49, 7.952, 6.29], [5.34, 7.155, 12.406], [6.934, 7.075, 12.754], [8.957, 0.552, 9.54], [7.884, 7.206, 18.01], [8.546, 9.016, 5.078], [8.065, 1.937, 15.224], [6.987, 0.029, 8.43], [0.841, 7.789, 6.934], [8.214, 6.169, 5.308], [1.482, 3.083, 5.703], [4.882, 7.593, 10.916], [4.261, 2.354, 13.867], [6.249, 7.796, 5.997], [5.566, 3.624, 6.952], [2.223, 5.179, 9.232], [5.443, 3.506, 10.981], [0.955, 10.384, 9.184], [2.477, 4.132, 6.471], [10.492, 2.224, 7.647], [7.541, 3.375, 12.637], [5.815, 9.937, 10.39], [1.32, 8.123, 11.047], [4.793, 5.601, 12.499], [5.664, 2.043, 7.265], [4.088, 3.887, 6.324], [4.992, 8.235, 8.323], [1.704, 9.649, 10.478], [6.736, 4.058, 5.904], [0.866, 5.608, 10.04], [9.41, 3.754, 5.72], [3.539, 0.42, 21.908], [1.145, 9.026, 17.849], [2.126, 5.677, 22.393], [2.415, 4.158, 18.191], [1.644, 0.336, 18.681], [8.747, 2.178, 23.873], [8.749, 9.174, 23.874], [2.374, 5.713, 20.222], [1.011, 0.428, 22.108], [6.262, 3.929, 22.108], [0.689, 9.178, 23.92], [6.177, 5.713, 18.1], [10.043, 0.427, 23.5], [10.354, 4.288, 17.77], [4.671, 8.095, 13.581], [2.127, 9.177, 22.394], [4.917, 5.549, 19.738], [8.748, 5.679, 23.875], [5.498, 1.498, 13.305], [8.926, 3.867, 19.778], [7.484, 2.377, 20.282], [5.114, 3.556, 18.091], [7.581, 5.636, 20.162], [5.34, 7.688, 18.592], [3.694, 7.296, 19.753], [6.325, 1.996, 18.769], [8.79, 7.422, 21.916], [3.497, 9.175, 23.866], [8.791, 0.422, 21.917], [0.688, 2.178, 23.921], [8.968, 7.712, 16.202], [7.731, 3.574, 18.039], [0.983, 5.925, 18.509], [6.263, 0.43, 22.108], [3.537, 3.924, 21.91], [1.009, 3.927, 22.105], [4.79, 7.427, 23.495], [10.115, 5.558, 19.94], [7.379, 9.178, 22.401], [2.125, 2.178, 22.393], [1.126, 5.873, 12.641], [5.936, 2.177, 23.922], [9.645, 9.413, 17.47], [5.211, 0.046, 18.86], [0.216, 7.897, 19.337], [4.79, 0.426, 23.494], [10.043, 3.926, 23.499], [1.093, 2.367, 18.335], [2.334, 2.303, 20.148], [1.012, 7.426, 22.107], [6.264, 7.429, 22.11], [3.77, 3.892, 19.817], [4.79, 3.927, 23.494], [5.937, 5.677, 23.922], [9.047, 7.075, 14.305], [6.661, 9.178, 18.332], [7.598, 8.941, 20.087], [7.377, 2.178, 22.4], [3.495, 2.175, 23.864], [3.497, 5.678, 23.865], [0.69, 5.676, 23.92], [10.042, 7.426, 23.499], [7.42, 0.578, 17.673], [8.879, 7.291, 19.863], [3.539, 7.423, 21.909], [4.799, 2.154, 20.131], [2.473, 7.416, 18.151], [8.788, 3.926, 21.917], [7.378, 5.678, 22.402], [5.937, 9.179, 23.921], [3.451, 0.53, 19.816], [4.562, 10.412, 15.967], [4.787, 5.692, 16.751], [0.194, 7.03, 16.892], [2.091, 4.448, 15.399], [10.185, 1.947, 16.789], [1.964, 9.988, 16.187], [1.053, 4.248, 13.796], [9.254, 9.49, 14.996], [5.635, 9.305, 14.783], [7.538, 1.413, 13.343], [8.991, 3.711, 16.379], [8.724, 8.725, 13.012], [3.072, 1.361, 14.406], [2.891, 9.13, 20.239], [7.869, 5.386, 13.885], [7.727, 5.322, 16.003], [7.06, 9.95, 13.538], [9.697, 4.284, 14.533], [3.72, 3.994, 16.498], [0.78, 2.557, 12.887], [6.88, 8.694, 16.219], [8.953, 0.442, 16.345], [2.967, 1.909, 16.947], [10.242, 2.434, 19.694]]}, "structure_after_r2SCAN": {"cell_angstrom": [10.5, 10.5, 29.0], "elements": "O O O Si O O Si O O Si Si Si O O Si Si O Si O Si O Si Si Si O O Si O Si O O O Si Si O O Si O O Si O O Si O O O O O O O O O O Si O Si Si O O Si O O O O O O O O Si O O O O Hf Hf O O O O O O O O Hf Hf O O Hf O O O Hf O O O O Hf Hf O O O O Hf O Hf O O O Hf O Hf Hf O O O O O Hf Hf Hf O O O Hf Hf O O Hf O Hf O O O Hf O Hf O O O O Hf O Hf O O O O O O Sn O Sn Sn Sn Tm O O Tm O O O Sn O O Sn O O", "tags": "01101111001111000100001000001101110101111011110100001100111001111000101021211221222121121211111111222211122221221211122112212211122222112112221111111111111111111111111", "positions_angstrom": [[9.99, 1.163, 5.275], [7.218, 1.347, 10.994], [4.97, 3.19, 14.869], [6.334, 0.602, 7.065], [9.931, 7.965, 9.199], [9.545, 6.919, 11.409], [3.196, 0.542, 15.728], [1.31, 0.061, 11.704], [8.33, 4.993, 7.767], [7.31, 4.896, 9.031], [10.39, 1.154, 9.023], [4.781, 8.824, 9.866], [8.095, 8.954, 10.666], [0.25, 2.051, 10.36], [10.016, 8.405, 7.655], [2.273, 7.023, 6.885], [2.165, 5.665, 5.987], [8.664, 7.514, 10.12], [5.89, 4.426, 8.351], [10.462, 2.546, 6.064], [2.137, 4.033, 8.056], [7.879, 7.685, 5.841], [4.268, 4.293, 11.559], [8.198, 4.75, 6.15], [9.816, 9.944, 7.154], [5.176, 10.099, 6.513], [4.969, 8.501, 6.735], [7.59, 0.715, 6.046], [6.986, 2.958, 11.089], [7.542, 6.392, 9.723], [8.616, 7.689, 7.279], [3.538, 3.29, 12.621], [0.293, 1.356, 11.858], [0.698, 6.613, 11.243], [2.608, 6.528, 8.41], [7.867, 3.763, 10.014], [9.007, 10.452, 5.829], [9.391, 0.695, 12.488], [3.291, 4.759, 10.369], [7.433, 10.456, 9.976], [3.293, 9.491, 10.02], [3.49, 7.952, 6.29], [5.377, 7.088, 12.34], [6.969, 7.058, 12.678], [9.001, 0.499, 9.495], [8.049, 7.155, 17.82], [8.546, 9.016, 5.078], [8.185, 1.887, 15.112], [6.987, 0.029, 8.43], [0.841, 7.789, 6.934], [8.214, 6.169, 5.308], [1.482, 3.083, 5.703], [4.893, 7.537, 10.865], [4.318, 2.274, 13.712], [6.249, 7.796, 5.997], [5.566, 3.624, 6.952], [2.232, 5.172, 9.218], [5.474, 3.449, 10.891], [0.997, 10.359, 9.138], [2.477, 4.132, 6.471], [10.492, 2.224, 7.647], [7.577, 3.338, 12.572], [5.86, 9.886, 10.395], [1.349, 8.087, 10.984], [4.873, 5.524, 12.423], [5.664, 2.043, 7.265], [4.088, 3.887, 6.324], [4.992, 8.235, 8.323], [1.736, 9.618, 10.436], [6.736, 4.058, 5.904], [0.86, 5.565, 10.002], [9.41, 3.754, 5.72], [3.672, 0.322, 21.672], [1.333, 8.944, 17.718], [2.259, 5.579, 22.156], [2.581, 4.086, 17.978], [1.777, 0.273, 18.484], [8.88, 2.08, 23.636], [8.882, 9.076, 23.637], [2.516, 5.62, 19.997], [1.144, 0.329, 21.871], [6.395, 3.83, 21.872], [0.822, 9.08, 23.683], [6.346, 5.688, 17.876], [10.176, 0.328, 23.263], [10.517, 4.201, 17.526], [4.682, 8.0, 13.513], [2.26, 9.079, 22.157], [5.058, 5.471, 19.505], [8.881, 5.58, 23.638], [5.551, 1.466, 13.088], [9.071, 3.751, 19.56], [7.62, 2.276, 20.052], [5.287, 3.49, 17.871], [7.713, 5.535, 19.894], [5.489, 7.611, 18.386], [3.832, 7.194, 19.527], [6.472, 1.905, 18.537], [8.923, 7.323, 21.679], [3.63, 9.076, 23.63], [8.924, 0.324, 21.68], [0.821, 2.08, 23.684], [9.144, 7.664, 16.056], [7.919, 3.399, 17.818], [1.129, 5.832, 18.285], [6.396, 0.331, 21.871], [3.67, 3.826, 21.673], [1.142, 3.829, 21.868], [4.923, 7.329, 23.258], [10.248, 5.451, 19.713], [7.512, 9.08, 22.164], [2.258, 2.08, 22.156], [1.208, 5.855, 12.573], [6.069, 2.079, 23.685], [9.834, 9.341, 17.305], [5.362, -0.051, 18.659], [0.378, 7.773, 19.136], [4.923, 0.328, 23.257], [10.176, 3.828, 23.262], [1.265, 2.297, 18.11], [2.491, 2.227, 19.916], [1.145, 7.328, 21.87], [6.396, 7.33, 21.873], [3.938, 3.809, 19.603], [4.923, 3.828, 23.257], [6.07, 5.578, 23.685], [9.13, 7.04, 14.162], [6.81, 9.097, 18.157], [7.741, 8.841, 19.894], [7.51, 2.08, 22.163], [3.628, 2.077, 23.627], [3.63, 5.58, 23.628], [0.823, 5.578, 23.683], [10.175, 7.328, 23.262], [7.58, 0.466, 17.473], [9.037, 7.182, 19.654], [3.672, 7.324, 21.672], [4.951, 2.063, 19.897], [2.638, 7.301, 17.916], [8.92, 3.827, 21.68], [7.511, 5.58, 22.165], [6.07, 9.081, 23.684], [3.597, 0.452, 19.588], [4.714, 10.379, 15.785], [4.948, 5.639, 16.524], [0.349, 6.934, 16.682], [2.25, 4.376, 15.241], [10.391, 1.872, 16.542], [2.123, 9.88, 16.022], [1.176, 4.199, 13.675], [9.4, 9.456, 14.85], [5.725, 9.161, 14.677], [7.566, 1.374, 13.27], [9.128, 3.622, 16.182], [8.812, 8.725, 12.92], [3.147, 1.277, 14.255], [3.0, 9.038, 19.959], [7.942, 5.362, 13.78], [7.847, 5.253, 15.904], [7.115, 9.912, 13.47], [9.805, 4.262, 14.369], [3.89, 3.948, 16.323], [0.841, 2.479, 12.851], [6.996, 8.547, 16.051], [9.142, 0.383, 16.201], [3.132, 1.81, 16.8], [10.401, 2.348, 19.46]]}, "notes_on_the_results": {"known_limit": "Where our DFT code holds a lanthanide's 4f shell in the core, it uses pslibrary's PAW files with an added f projector. That projector was set by agreement with VASP, so a repeat in VASP isn't wholly independent. "}, "run_times": ["melt and quench of 2 cells with the learned potential PET-MAD, 64 runs (167 atoms): 2,134 to 5,450 s each on 4 vCPUs (AMD EPYC, Intel Xeon).", "r²SCAN relaxation in our DFT code, 127 runs (167 atoms): 148 to 1,973 s each on 16 vCPUs (AMD EPYC, Intel Xeon).", "HSE06 single point in our DFT code, 4 runs (167 atoms): 492 to 807 s each on 16 vCPUs (AMD EPYC)."]}